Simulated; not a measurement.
{"formula": "C11H14BrKN4O2Pt", "space_group": "C2/m", "property": "band gap", "method": {"name": "HSE06, without phonons or spin–orbit coupling, but for the values that name the coupling", "program": "dft", "known_error": "We have no test on such crystals, and in our tests on nine compounds of Pd, Pt or Ir without moments, none an oxide, fluoride or chloride, HSE06 missed the measured gap by 0.3 eV on average, either way."}, "notes": ["If this gap lies between the filled and the empty d levels of Pt, excitations within that shell can absorb light far below it.", "The change that spin–orbit coupling makes to the gap is from HSE06 made self-consistent with it.", "Coordinates of k are in the reciprocal axes of the conventional cell."], "structure": {"cell": {"a": 10.271, "b": 17.853, "c": 8.005, "beta": 101.63}, "sites": [["K", "4i", 0.0079, 0, 0.2972], ["Pt", "4i", 0.3159, 0, 0.6512], ["C", "4i", 0.345, 0, 0.217], ["C", "8j", 0.0388, 0.3124, 0.8152], ["C", "8j", 0.0539, 0.4245, 0.2632], ["C", "8j", 0.138, 0.3638, 0.8409], ["C", "8j", 0.2061, 0.151, 0.5506], ["C", "8j", 0.2116, 0.3193, 0.2826], ["O", "8j", 0.1704, 0.0759, 0.5561], ["N", "8j", 0.0776, 0.3506, 0.2477], ["N", "8j", 0.0791, 0.4325, 0.7945], ["H", "4i", 0.2585, 0, 0.112], ["H", "4i", 0.3127, 0, 0.3403], ["H", "8j", 0.0393, 0.253, 0.8414], ["H", "8j", 0.1154, 0.1855, 0.5212], ["H", "8j", 0.2016, 0.2585, 0.2869], ["H", "8j", 0.2441, 0.3588, 0.8873], ["H", "8j", 0.2373, 0.3387, 0.5508], ["H", "8j", 0.2391, 0.1661, 0.8222], ["Br", "4g", 0, 0.1234, 0]], "relaxed_in": "r²SCAN+rVV10", "starting_structure": "a measured one from the Crystallography Open Database"}, "values": {"band_gap_eV": 3.88, "gap_type": "indirect, but nearly direct", "valence_top_at": "zone-boundary point k = (0, 0, 0.5)", "conduction_bottom_at": "zone-boundary point k = (0.5, 0.5, −0.5)", "least_direct_gap_eV": 3.91, "least_direct_gap_at": "zone-boundary point k = (0, 0, 0.5)", "band_gap_with_spin_orbit_eV": 3.77, "gap_type_with_spin_orbit": "indirect", "least_direct_gap_with_spin_orbit_eV": 3.81}, "ground_state": {"method": "r²SCAN+rVV10", "program": "dft", "energy_above_hull_meV_per_atom": 220, "band_gap_eV": 2.95, "band_gap_with_spin_orbit_eV": 2.85, "magnetic_order": "none"}, "run_times": {"this_property": ["HSE06 single point with band energies (68 atoms, 20 k-points, bands at 3 k-points): 41 s on 32 vCPUs (AMD EPYC).", "HSE06 single point with band energies (68 atoms, 6 k-points, bands at 1 k-point): 25 s on 16 vCPUs (AMD EPYC).", "HSE06+SOC single point with band energies (68 atoms, 6 k-points, bands at 1 k-point): 58 s on 32 vCPUs (AMD EPYC).", "Together these used 59 vCPU-minutes."]}}